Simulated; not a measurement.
{"formula": "SrMnIrGe2", "space_group": "I-4m2", "property": "band gap", "method": {"name": "HSE06, without phonons or spin–orbit coupling", "program": "dft", "known_error": "In our tests HSE06 closed several narrow gaps, of up to 0.3 eV, and an optical one of 0.75 eV. A zero can also be false where the real crystal has a lower symmetry."}, "notes": ["The remaining notes are on the crystal's structure and ground state.", "r²SCAN can give a metal moments that are too large, or that the real one lacks, and can choose the wrong order."], "caution": "The crystal's structure or ground state is in some doubt; see the notes after the results.", "structure": {"cell": {"a": 4.138, "c": 11.2}, "sites": [["Sr", "2a", 0, 0, 0], ["Mn", "2c", 0, 0.5, 0.25], ["Ir", "2d", 0, 0.5, 0.75], ["Ge", "4e", 0, 0, 0.3742]], "relaxed_in": "r²SCAN", "starting_structure": "a calculated one from the Alexandria database"}, "values": {"band_gap_eV": 0.0}, "ground_state": {"method": "r²SCAN", "program": "dft", "energy_above_hull_meV_per_atom": 26, "band_gap_eV": 0.0, "band_gap_with_spin_orbit_eV": 0.0, "magnetic_order": "antiferromagnetic"}, "notes_on_the_results": {"notes": ["The remaining notes are on the crystal's structure and ground state.", "In its magnetic order, a distortion shifts atoms by up to 0.03 Å, which is averaged out in the structure that is given."]}, "run_times": {"this_property": ["HSE06 single point with band energies (20 atoms, 54 k-points, bands at 9 k-points, spin-polarised): 15 min on 32 vCPUs (AMD EPYC).", "HSE06 single point (20 atoms, 54 k-points, spin-polarised): 5.2 min on 32 vCPUs (AMD EPYC).", "Together these used 11 vCPU-hours."]}}